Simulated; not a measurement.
{"formula": "YBi2O4I", "space_group": "P4/mmm", "property": "dielectric response", "method": {"name": "r²SCAN perturbation theory, at 0 K", "program": "dft", "known_error": "In our tests of r²SCAN on salts of Pb or Bi, without spin–orbit coupling, the static permittivity was typically 17% from the measured one and up to 68% (12 crystals), and no electronic permittivity under 10 was compared with a measurement."}, "notes": ["The indices and the reflectance, at normal incidence, hold well below the gap and above the vibrations, and the polarisability is by Clausius and Mossotti's relation. A single permittivity is a mean over directions, and the single index and the reflectance follow from the mean electronic permittivity. The principal indices are listed lowest first, and the birefringence is their spread.", "Tensors have x along a and y in the plane of a and b, and a Born tensor is that of the atom at its site's listed position, with a row for each direction of the field.", "The listed frequencies are harmonic, at Γ and transverse, with each degenerate set given once. Stability away from Γ wasn't calculated.", "The remaining notes are on the crystal's structure and ground state.", "The gap in r²SCAN is typically 20 to 30% too narrow, by our tests.", "With spin–orbit coupling a gap in r²SCAN is usually too narrow, so it needn't be nearer the real one than the gap without."], "caution": "Some of these results are doubtful; see the notes after them.", "structure": {"cell": {"a": 3.91, "c": 9.681}, "sites": [["Y", "1a", 0, 0, 0], ["Bi", "2h", 0.5, 0.5, 0.2545], ["O", "4i", 0, 0.5, 0.1418], ["I", "1b", 0, 0, 0.5]], "relaxed_in": "r²SCAN", "starting_structure": "a measured one from the Crystallography Open Database"}, "values": {"static_permittivity": 25.0, "electronic_permittivity": 5.94, "ionic_permittivity": 19.1, "refractive_index": 2.44, "principal_refractive_indices": [2.309, 2.498, 2.498], "birefringence": 0.189, "reflectance_below_the_gap": 0.175, "electronic_polarisability_Å3_per_formula_unit": 22.0, "static_permittivity_tensor": [[28.8, 0, 0], [0, 28.8, 0], [0, 0, 17.4]], "electronic_permittivity_tensor": [[6.24, 0, 0], [0, 6.24, 0], [0, 0, 5.33]], "born_charges_e": [{"site": "Y", "mean": 4.31, "tensor": [[3.67, 0, 0], [0, 3.67, 0], [0, 0, 5.6]]}, {"site": "Bi", "mean": 4.49, "tensor": [[5.25, 0, 0], [0, 5.25, 0], [0, 0, 2.99]]}, {"site": "O", "mean": -2.87, "tensor": [[-4.0, 0, 0], [0, -2.17, 0], [0, 0, -2.42]]}, {"site": "I", "mean": -1.84, "tensor": [[-1.81, 0, 0], [0, -1.81, 0], [0, 0, -1.9]]}], "infrared_active_frequencies_cm-1": [57, 69, 129, 233, 266, 404, 449], "permittivity_that_each_adds": [5.93, 2.75, 0.91, 0.06, 7.75, 1.21, 0.45], "other_optical_frequencies_cm-1": [58, 122, 259, 301, 424, 446, 534], "highest_polar_longitudinal_frequency_cm-1": 527}, "ground_state": {"method": "r²SCAN", "program": "dft", "energy_above_hull_meV_per_atom": 0, "magnetic_order": "none"}, "notes_on_the_results": {"notes": ["The k-mesh may be coarse for the vibrations. It wasn't refined further, since a small error in their forces would change the static permittivity by under 4%.", "Of the 19.1 that the ions add to the mean permittivity, 7.75 comes from the vibration at 266 cm⁻¹ (kinetic energy 83% O and 14% Y), 5.93 from that at 57 cm⁻¹ (81% I and 17% Bi) and 2.75 from that at 69 cm⁻¹ (80% I and 12% Bi). The polar vibrations' mean frequency, weighted by what each adds and taken over inverse squares, is 86 cm⁻¹.", "The lowest optical vibration's kinetic energy is 81% I and 17% Bi, and the highest one's 96% O.", "The structure's symmetry forbids piezoelectricity."]}, "run_times": {"this_property": ["r²SCAN DFPT Γ-point phonons, permittivity and Born charges with their ground state (8 atoms, 100 k-points, further k-points of its own for the field's response): 27 s on 16 vCPUs (AMD EPYC)."]}}